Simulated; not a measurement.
{"formula": "YGaO3", "space_group": "P6_3/mmc", "property": "Seebeck coefficient against doping and temperature", "of": {"carriers": "holes"}, "method": {"name": "Boltzmann equation at a constant relaxation time, on HSE06's bands with spin–orbit coupling, as our own script fitted them to its levels and r²SCAN's", "program": "The DFT code and BoltzTraP2 26.3.1", "known_error": "In our only tests with gaps over 1 eV in r²SCAN, on three oxides and TiCoSb, whose gaps reach 2.2 eV, it fell short of all 14 measured coefficients, typically by a third. Our checks add no k-points between the lines that a note describes, so a value can occasionally be off by several times what they show, above all where many bands cross near an edge, as in a supercell."}, "notes": ["Each mass is that of one parabolic band with as many holes and the same conductivity or Seebeck coefficient.", "The values without an axis are for grains of all orientations side by side.", "While one sign of carrier conducts, the coefficient depends on how the relaxation time changes with energy, and not on its length. The second set of values has scattering in proportion to the density of states, which in doped crystals missed measurements by more, nearly always falling short, and sometimes had the wrong sign.", "Doping only moves the Fermi level in the static crystal's bands, which is crude at 10²¹ per cm³. Phonon drag and polarons are left out, and whether the crystal can be so doped or so heated isn't calculated.", "The remaining notes are on the crystal's structure and ground state.", "Another structure of this formula, one from the Materials Project in space group P6_3cm, lies 18 meV per atom below the crystal.", "The gap in r²SCAN is typically 20 to 30% too narrow, by our tests."], "caution": "The crystal's structure or ground state is in some doubt; see the notes after the results.", "values": {"net_doping_per_cm3": [1e+18, 1e+19, 1e+20, 1e+21], "seebeck_coefficient_microvolt_per_K": {"300 K": [578, 381, 195, 81], "600 K": [719, 521, 329, 179], "900 K": [818, 620, 424, 246]}, "seebeck_coefficient_with_scattering_by_density_of_states_microvolt_per_K": {"300 K": [516, 319, 134, null], "600 K": [618, 420, 225, 56], "900 K": [697, 499, 302, 120]}, "seebeck_coefficient_by_axis_microvolt_per_K": {"a": {"300 K": [580, 382, 197, 77], "600 K": [709, 511, 318, 160], "900 K": [796, 598, 402, 221]}, "c": {"300 K": [575, 378, 192, null], "600 K": [735, 537, 347, null], "900 K": [null, null, null, null]}}, "conductivity_over_relaxation_time_1e18_per_ohm_m_s": {"300 K": [0.021, 0.21, 2.0, 14], "600 K": [0.014, 0.14, 1.4, 11], "900 K": [0.0098, 0.098, 0.96, 8.6]}, "conductivity_over_relaxation_time_by_axis_1e18_per_ohm_m_s": {"a": {"300 K": [0.019, 0.19, 1.8, 13], "600 K": [0.013, 0.13, 1.3, 9.7], "900 K": [0.0082, 0.082, 0.81, 7.0]}, "c": {"300 K": [0.024, 0.24, 2.2, null], "600 K": [0.017, 0.17, 1.6, null], "900 K": [null, null, null, null]}}, "fermi_level_below_the_valence_band_top_eV": {"300 K": [-0.11, -0.05, 0.02, 0.14], "600 K": [-0.29, -0.17, -0.05, 0.09], "900 K": [-0.52, -0.34, -0.16, 0.03]}, "conductivity_mass_in_electron_masses": {"300 K": [1.4, 1.4, 1.4, 2.0], "600 K": [2.0, 2.0, 2.0, 2.6], "900 K": [2.9, 2.9, 2.9, 3.3]}, "seebeck_mass_in_electron_masses": {"300 K": [1.9, 1.9, 2.0, 2.8], "600 K": [2.9, 2.9, 3.0, 4.0], "900 K": [4.1, 4.1, 4.2, 4.7]}, "highest_power_factor_over_relaxation_time_1e10_W_per_m_K2_s": {"300 K": 9.1, "600 K": 35, "900 K": 52}, "doping_at_that_power_factor_per_cm3": {"300 K": 1e+21, "600 K": 1e+21, "900 K": 1e+21}, "seebeck_coefficient_at_that_power_factor_microvolt_per_K": {"300 K": 81, "600 K": 179, "900 K": 246}, "with_a_coefficient_of_at_least_100_microvolt_per_K": {"highest_power_factor_over_relaxation_time_1e10_W_per_m_K2_s": {"300 K": null}, "doping_at_that_power_factor_per_cm3": {"300 K": null}, "seebeck_coefficient_at_that_power_factor_microvolt_per_K": {"300 K": null}}, "gap_of_these_bands_eV": 4.38}, "structure": {"cell": {"a": 3.52, "c": 11.52}, "sites": [["Y", "2a", 0, 0, 0], ["Ga", "2c", "1/3", "2/3", 0.25], ["O", "2b", 0, 0, 0.25], ["O", "4f", "1/3", "2/3", 0.0871]], "relaxed_in": "r²SCAN", "starting_structure": "a calculated one from the Alexandria database"}, "ground_state": {"method": "r²SCAN", "program": "dft", "energy_above_hull_meV_per_atom": 56, "magnetic_order": "none"}, "notes_on_the_results": {"notes": ["The bands are r²SCAN's, corrected by a fit to HSE06's own levels at 41 k-points. Near the edges the fit misses a point that is left out of it by about 7 meV, on average.", "The bands have a gap of 4.38 eV, against a gap of 3.30 eV in r²SCAN with spin–orbit coupling.", "Within 0.3 eV of their top, the valence bands have maxima at K (2 valleys), at a point near k = (0.15, 0.15, 0) (6 valleys, 0.23 eV lower) and at Γ (one valley, 0.30 eV lower). Here k is in the reciprocal axes of the conventional cell. Valleys with a barrier of under 15 meV between them count as one. Where two bands cross, the interpolation can make the crossing look like a valley.", "The sums count the calculated bands' states within 1.2 eV of the band edges, with BoltzTraP2's limit on the Fermi function's argument (fd._FD_XMAX) set to 60. For the second set, our script finds the mean squared velocity at each energy in bins of 0.005 meV, on up to eight randomly shifted k-meshes.", "BoltzTraP2 interpolated the bands from 198 k-points that symmetry leaves distinct, and misses further points near the edges by about 2 meV. The crystal's lattice planes lie up to 11.5 Å apart, so each k-point near a band edge was put on a line of 16 across the zone, at right angles to those planes. As a check, the sums were repeated with lines of half as many, and with a Fourier series that is smoother from one line to the next, each time with other random shifts. That changes the given tables of Seebeck coefficients and conductivities by 5% or less, with a coefficient's size taken as at least 86 μV/K and at most 500. Any that it changes by over 5%, or doesn't give, is null, as is an axis's coefficient wherever its conductivity is. So is any mass or power factor that rests on one, or itself changes by over 10%, or whose best doping isn't settled.", "The highest power factor is sought among the dopings of 10¹⁷ to 10²¹ per cm³ that give the coefficient the carriers' own sign, and leave the Fermi level within 0.5 eV of the gap. At 300, 600 and 900 K it is still rising at one of those limits. At 300 K its coefficient is under 100 μV/K in size, so the carriers' own conduction of heat would leave a poor thermoelectric.", "The remaining notes are on the crystal's structure and ground state.", "Another structure of this formula, one built by analogy in space group Pnma, lies 25 meV per atom below the crystal."]}, "run_times": {"this_property": ["r²SCAN+SOC single point with band energies, 2 runs (10 atoms, 98 k-points): 12 s (bands at 48 k-points) and 24 s (bands at 66 k-points) on 16 vCPUs (Intel Xeon).", "r²SCAN+SOC single point with band energies (10 atoms, 98 k-points, bands at 10 k-points): 9 s on 4 vCPUs (Intel Xeon).", "Gaussian-process model of a hybrid's correction to the bands, 3 runs: 1 s each on 4 vCPUs (AMD EPYC), summing to 3 s.", "HSE06+SOC single point with band energies, 2 runs (10 atoms, 50 k-points, light settings): 36 s (bands at 13 k-points) and 43 s (bands at 18 k-points) on 16 vCPUs (AMD EPYC).", "r²SCAN+SOC single point with band energies (10 atoms, 98 k-points, bands at 130 k-points): 20 s on 16 vCPUs (Intel Xeon).", "BoltzTraP2, band interpolation and Boltzmann transport, 3 runs (10 atoms, 8 bands): from 6 s (110 irreducible k-points) to 10 s (198 irreducible k-points) on 4 vCPUs (AMD EPYC), summing to 25 s.", "BoltzTraP2, band interpolation and search for valleys (10 atoms, 8 bands, 74 irreducible k-points): 1 s on 4 vCPUs (AMD EPYC).", "Together these used 39 vCPU-minutes."]}}